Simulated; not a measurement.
{"formula": "RbZnIBr2", "space_group": "P2_1/m", "property": "effective masses", "method": {"name": "r²SCAN+rVV10 without spin–orbit coupling or phonons, as the bare bands' conductivity masses, averaged over each edge's carriers at 300 K", "program": "The DFT code and BoltzTraP2 26.3.1", "known_error": "We have no test on bands as narrow as its holes', whose masses depend strongly on the functional, and whose real carriers often hop as small polarons, while in our tests the electrons' masses of 12 semiconductors were 8% off HSE06's."}, "notes": ["A carrier's mass is the harmonic mean over directions.", "The distance to the next band is the least at one k-point, among the states within 0.1 eV of the edge.", "Spin–orbit coupling on its heavy atoms can change the masses markedly.", "The remaining notes are on the crystal's structure and ground state.", "The gap of a halide in r²SCAN+rVV10 is typically 25 to 35% too narrow, by our tests.", "With spin–orbit coupling a gap in r²SCAN+rVV10 is usually too narrow, so it needn't be nearer the real one than the gap without."], "values": {"electron_mass_mₑ": 0.4, "electron_masses_by_direction_mₑ": {"at 17° from the normal to the bc plane": 0.36, "at 17° from c": 0.39, "along b": 0.47}, "electron_density_of_states_mass_mₑ": 0.39, "effective_density_of_conduction_states_at_300_K_per_cm3": 6.2e+18, "conduction_bottom_at": "Γ", "distance_to_the_next_conduction_band_eV": 0.21, "hole_mass_mₑ": 3.4, "hole_masses_by_direction_mₑ": {"at 4° from a": 2.0, "along b": 4.3, "at 4° from the normal to the ab plane": 7.7}, "hole_density_of_states_mass_mₑ": 8.3, "effective_density_of_valence_states_at_300_K_per_cm3": 6e+20, "valence_top_at": "Γ", "distance_to_the_next_valence_band_eV": 0.0}, "structure": {"cell": {"a": 7.85, "b": 6.133, "c": 7.783, "beta": 102.48}, "sites": [["Rb", "2e", 0.1939, 0.25, 0.3002], ["Zn", "2e", 0.4256, 0.25, 0.8434], ["I", "2e", 0.0933, 0.25, 0.7674], ["Br", "2e", 0.5749, 0.25, 0.1422], ["Br", "2e", 0.5953, 0.25, 0.6308]], "relaxed_in": "r²SCAN+rVV10", "starting_structure": "a calculated one from the Alexandria database"}, "ground_state": {"method": "r²SCAN+rVV10", "program": "dft", "energy_above_hull_meV_per_atom": 43, "magnetic_order": "none"}, "run_times": {"this_property": ["r²SCAN+rVV10 single point with band energies, 6 runs (10 atoms, 24 k-points): from 13 s (bands at 81 k-points) to 27 s (bands at 320 k-points) on 16 vCPUs (Intel Xeon), summing to 2.0 min.", "BoltzTraP2, band interpolation and Boltzmann transport (10 atoms, 9 bands, 656 irreducible k-points): 26 s on 4 vCPUs (AMD EPYC).", "Together these used 34 vCPU-minutes."]}}